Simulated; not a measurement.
{"formula": "Ba2NCl", "space_group": "R3m", "property": "effective masses", "method": {"name": "r²SCAN+rVV10 without spin–orbit coupling or phonons, as the bare bands' conductivity masses, averaged over each edge's carriers at 300 K", "program": "The DFT code and BoltzTraP2 26.3.1", "known_error": "We have no test on bands as narrow as its holes', whose masses depend strongly on the functional, and whose real carriers often hop as small polarons, while in our tests the electrons' masses of 12 semiconductors were 8% off HSE06's."}, "notes": ["A carrier's mass is the harmonic mean over directions.", "The distance to the next band is the least at one k-point, among the states within 0.1 eV of the edge.", "Coordinates of k are in the reciprocal axes of the conventional cell.", "The remaining notes are on the crystal's structure and ground state.", "The gap in r²SCAN+rVV10 is typically 20 to 30% too narrow, by our tests."], "structure": {"cell": {"a": 4.024, "c": 23.001}, "sites": [["Ba", "3a", 0, 0, 0], ["Ba", "3a", 0, 0, 0.2039], ["N", "3a", 0, 0, 0.6014], ["Cl", "3a", 0, 0, 0.7682]], "relaxed_in": "r²SCAN+rVV10", "starting_structure": "a calculated one from the Alexandria database"}, "values": {"electron_mass_mₑ": 0.7, "electron_masses_by_direction_mₑ": {"in the ab plane": 0.65, "along c": 0.81}, "electron_density_of_states_mass_mₑ": 1.6, "effective_density_of_conduction_states_at_300_K_per_cm3": 4.9e+19, "conduction_bottom_at": "zone-boundary point k = (0, 0.5, 1)", "distance_to_the_next_conduction_band_eV": 1.94, "hole_mass_mₑ": 7.0, "hole_masses_by_direction_mₑ": {"in the ab plane": 4.9, "along c": 44}, "hole_density_of_states_mass_mₑ": 20, "effective_density_of_valence_states_at_300_K_per_cm3": 2.2e+21, "valence_top_at": "zone-boundary point k = (0, 0.5, 1)", "distance_to_the_next_valence_band_eV": 0.09}, "ground_state": {"method": "r²SCAN+rVV10", "program": "dft", "energy_above_hull_meV_per_atom": 0, "magnetic_order": "none"}, "run_times": {"this_property": ["r²SCAN+rVV10 single point with band energies, 6 runs (4 atoms, 100 k-points): from 5 s (bands at 1 k-point) to 24 s (bands at 320 k-points) on 4 vCPUs (Intel Xeon), summing to 1.7 min.", "BoltzTraP2, band interpolation and Boltzmann transport (4 atoms, 4 bands, 458 irreducible k-points): 6 s on 4 vCPUs (Intel Xeon).", "Together these used 7.3 vCPU-minutes."]}}